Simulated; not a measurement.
{"title": "Co-reactant's ligand exchange, on hydroxylated monoclinic HfO₂(001), with 7.6 bridging OH per nm²: first HfCl₄ binds at O–H and loses Cl as HCl; and in this step H₂O replaces the grafted group's Cl with OH, releasing HCl", "sort": "co-reactant's ligand exchange", "process": "Steps of this sort occur in a co-reactant's half-cycle of atomic layer deposition. These molecules and this surface are one of many combinations that were calculated for comparison, and need not be a working process.", "equation": "O–HfCl₃* + H₂O → O–HfCl₂(OH)* + HCl", "notation": "A star marks what is bound to the surface. The atoms before a grafted atom count the surface's hydrogens that its ligands have taken, and it may be bonded to more.", "surface": "hydroxylated monoclinic HfO₂(001), with 7.6 bridging OH per nm², carrying the product of O–H* + HfCl₄ → O–HfCl₃* + HCl. Its Hf atom is bonded to two O and one OH of the face's own. Beyond those equations, a proton has moved between the face's own groups, making an OH bonded to two Hf", "molecules": ["HfCl₄, hafnium tetrachloride", "H₂O, water", "HCl, hydrogen chloride"], "series": [{"series": "on several surfaces: first HfCl₄ binds at X–H and loses Cl as HCl; and in this step H₂O replaces the grafted group's Cl with OH, releasing HCl", "what_changes": "the surface", "here": "hydroxylated monoclinic HfO₂(001), with 7.6 bridging OH per nm²"}, {"series": "on hydroxylated monoclinic HfO₂(001), with 7.6 bridging OH per nm²: first MCl₄ binds at O–H and loses Cl as HCl; and in this step H₂O replaces the grafted group's Cl with OH, releasing HCl", "what_changes": "the central atom M", "here": "Hf"}, {"series": "on hydroxylated monoclinic HfO₂(001), with 7.6 bridging OH per nm²: first HfL₄ binds at O–H and loses L as HL; and in this step H₂O replaces the grafted group's L with OH, releasing HL", "what_changes": "the ligand L", "here": "Cl"}], "method": {"slab": "The slab was cut from the bulk crystal, with 4 trilayers, of which the lowest is held. Water was split on it, at places that were sought with the learned potential PET-MAD and ranked in r²SCAN+rVV10. Its back has the same ending, which is held too. The cell has r²SCAN+rVV10's own lattice constants. For this record DFT relaxed all but the 36 held atoms of the slab's 123 (Hf₃₃H₁₅O₇₂Cl₃), in a periodic cell of 10.18 by 10.37 Å at 90° (1.06 nm²) that is 27.5 Å high.", "dft": "Plane-wave PAW DFT in our DFT code, with a cutoff of 540 eV (around which the plane waves fade out), the Γ point alone, Gaussian smearing of 0.01 eV and a dipole correction. Each gas is one molecule in a box, at the same cutoff. Structures were converged on r²SCAN+rVV10's own forces, to 0.03 eV/Å unless a doubt says otherwise, by our optimiser, in which a learned potential only chooses the next point. Each energy is then a single point with a search for lower electronic states, magnetic ones included. The values in HSE06-D3(BJ), rev-vdW-DF2, RPBE and ωB97M-V are such single points on r²SCAN+rVV10's structures, and not those methods' own minima or saddles. RPBE has no dispersion term, so can put a state that dispersion binds, as it does a large adsorbed molecule, far too high.", "search": "Paths were searched with the potential PET-MAD (PET-MAD-S 1.6, learned from r²SCAN without spin), with D3(BJ) added. From 10 choices of reacting atoms it relaxed 265 poses with the bonds half made, tried to climb from 35 of them to saddles, and drove the bonds from 20 other starts, and found 15 paths, repeats included. The choices were of these sorts: at the grafted Hf, with the molecule's hydrogen going straight to the Cl; at the grafted Hf, with the molecule's proton passed on by an OH bonded to two Hf; at the grafted Hf, with the molecule's proton passed on by an OH bonded to three Hf. A second learned potential made 173 further searches for saddles and relaxed 200 poses of the adsorbed gas. 4 of the lowest paths were then tried in DFT. The record gives one that runs downhill from the gas if there is one, and otherwise the lowest, preferring those without side reactions. A lower path, or another reaction altogether, may exist. Any barrier between the gas and the path's start wasn't searched for in DFT.", "zero_point_terms": "They are harmonic, from the vibrations of 11 atoms at and around the reacting bonds, with all the others held. Each is for r²SCAN+rVV10's own states, and needn't suit a method whose value is between others.", "warnings": "The optimiser's points go through the program's interface for dynamics, which can warn of a trajectory's energy whenever the search jumps to an unrelated structure. A real change of electronic state at a given structure shows against its single point, and is then listed as a doubt."}, "known_errors": ["This sort of step missed our check against measurements. Against 4 measured apparent activation energies, of silanes with silica's OH and of water with Al–CH₃, with zero-point terms added, r²SCAN+rVV10 was off by 0.27 eV on average (31% of their mean size), and too low in 2. On the same structures the error was 0.26 eV (30%) in HSE06-D3(BJ), 0.28 eV (33%) in rev-vdW-DF2, 0.48 eV (56%) in RPBE. Of 5 differences over 0.3 eV between those cases, r²SCAN+rVV10 had the right sign in 3, and was off by 0.45 eV (55%) on average. One reference was measured in supercritical CO₂, and one is our slope through two measured rates. No barrier of a metal precursor, or on a nitride, was checked. As a rough test of energies, one molecule's ligand exchanges in r²SCAN+rVV10 released this share of a whole cycle's measured heat, which includes the film's condensation: 72% for Al₂O₃.", "In 97 random steps of this kind, searched with one potential, a second search with twice the tries found a path more than 0.1 eV lower, or one with no barrier, in 16, where barriers averaged 0.9 eV. Three slower ones hadn't ended, and neither search can find a mechanism that wasn't among its routes.", "On our structures, mostly of non-metals, VASP's single points repeated 133 of r²SCAN+rVV10's barriers to 0.008 eV on average (1% of their mean size), and 159 reaction energies to 0.012 eV (1%). A finer k-mesh moved such values by under 0.01 eV on average (under 1%), and by 0.17 eV at most.", "Energies are electronic ones, extrapolated to no smearing, with no zero-point, thermal or entropy terms and no spin–orbit coupling. They hold for this slab and coverage, and the slab's size wasn't varied for this case."], "doubts": ["Some of these results are doubtful; see the notes after them."], "reacting_bonds": {"site_and_mechanism": "at the grafted Hf, with the molecule's hydrogen going straight to the Cl", "bonds_to_form": ["H125–Cl123", "Hf120–O124"], "bonds_to_break": ["O124–H125"], "bonds_free_to_break_or_stay": ["Hf120–Cl123"]}, "outcome": "No saddle was found. The atoms were dragged into the product's bonding, and fell out of it when they were let go. So as far as it was followed, the step needs only the rise to the products apart. The rest of the way to the gas wasn't calculated.", "values": [{"quantity": "rise with no saddle", "definition": "The energy of the products apart less that of the adsorbed complex. r²SCAN+rVV10 found no saddle on the way. The other methods didn't test for one.", "eV": {"r²SCAN+rVV10": 1.6, "HSE06-D3(BJ)": 1.59, "rev-vdW-DF2": 1.36, "RPBE": 0.86, "ωB97M-V": 1.55}, "agreement": "The slab's 4 methods with dispersion span 0.24 eV, or 15% of r²SCAN+rVV10's value.", "zero_point_term_to_add_eV": {"r²SCAN+rVV10": -0.19}}, {"quantity": "adsorption energy", "definition": "The energy of the adsorbed complex less that of the reactants apart. It's negative where the gas binds, before it reacts. Only places near the reacting sites were searched.", "eV": {"r²SCAN+rVV10": -1.24, "HSE06-D3(BJ)": -1.14, "rev-vdW-DF2": -1.05, "RPBE": -0.53, "ωB97M-V": -1.19}, "agreement": "The slab's 4 methods with dispersion agree on the sign, and span 0.19 eV, or 15% of r²SCAN+rVV10's value. RPBE, without dispersion, has the same sign as r²SCAN+rVV10.", "zero_point_term_to_add_eV": {"r²SCAN+rVV10": 0.11}}, {"quantity": "reaction energy", "definition": "The energy of the products apart less that of the reactants apart. It's negative where the step releases energy. The surface after was relaxed from this path's end, and may not be in its lowest form.", "eV": {"r²SCAN+rVV10": 0.36, "HSE06-D3(BJ)": 0.45, "rev-vdW-DF2": 0.31, "RPBE": 0.33, "ωB97M-V": 0.36}, "agreement": "The slab's 4 methods with dispersion agree on the sign, and span 0.14 eV, or 39% of r²SCAN+rVV10's value. RPBE, without dispersion, has the same sign as r²SCAN+rVV10.", "zero_point_term_to_add_eV": {"r²SCAN+rVV10": -0.08}}, {"quantity": "reaction energy to the lowest product found", "definition": "The same equation's energy, to the lowest product of a separate search over sites and conformers, which a learned potential proposed and DFT relaxed. No path to that product was calculated. This case's series take this value. Its route or site, before it relaxed: at the grafted Hf, with the molecule's hydrogen going straight to the Cl. In it Hf98 is bonded to O92, O103, O113, O86, O107, O124 and O83; Hf120 is bonded to O124, O108, O103, O112, Cl123 and Cl121; O124 is bonded to H126, Hf120 and Hf98.", "eV": {"r²SCAN+rVV10": -0.1, "HSE06-D3(BJ)": 0.0, "rev-vdW-DF2": -0.08, "RPBE": -0.1, "ωB97M-V": -0.09}, "agreement": "The slab's 4 methods with dispersion span 0.10 eV. RPBE, without dispersion, has the same sign as r²SCAN+rVV10."}], "states": {"about": "All of these are r²SCAN+rVV10's, unless a key names another method. An atom's number is its place in the cell, and a bonded neighbour is any atom within about 1.3 times the sum of the covalent radii, which at a saddle can be a mere contact. Energies count from the surface before the step, with any arriving gas far away. Stiff vibrations are the harmonic ones above 1300 cm⁻¹, of the atoms around the reacting bonds alone. A slab's gap and edges are those of the whole thin slab at its k-points, surface states and underside included, so they aren't the material's own. Where a molecule has no bound empty level, its LUMO is a state of its box. The dipole is the whole cell's, and is positive where its positive end is on top.", "in_order": [{"state": "the surface before the step", "is": "a minimum", "lengths_Å": {"Hf120–Cl123": 2.38}, "stiff_vibrations_per_cm": [3748], "bonded_neighbours_Å": {"Hf120": "O108 2.07, O112 2.12, O103 2.13, Cl123 2.38, Cl121 2.42, Cl122 2.43", "Cl123": "Hf120 2.38"}, "bader_charges_e": {"Hf120": 2.61, "Cl123": -0.68}, "gap_eV": {"r²SCAN+rVV10": 4.65, "HSE06-D3(BJ)": 5.69}, "band_edges_from_the_vacuum_eV": {"r²SCAN+rVV10": {"highest_filled": -7.91, "lowest_empty": -3.26}, "HSE06-D3(BJ)": {"highest_filled": -8.56, "lowest_empty": -2.87}}, "dipole_e_Å": -0.57}, {"state": "the arriving gas", "is": "a molecule of H₂O", "lengths_Å": {"O124–H125": 0.96}, "stiff_vibrations_per_cm": [1642, 3811, 3913], "bonded_neighbours_Å": {"O124": "H125 0.96, H126 0.96", "H125": "O124 0.96"}, "bader_charges_e": {"O124": -1.13, "H125": 0.57}, "homo_lumo_gap_eV": {"r²SCAN+rVV10": 7.22, "HSE06-D3(BJ)": 7.97}}, {"state": "the adsorbed complex", "is": "a minimum off the path, the lowest that was found with the gas whole, which may lie at another site", "energy_eV": -1.24, "lengths_Å": {"O124–H125": 0.97, "O124–Hf99": 2.29, "H125–Hf99": 2.6}, "stiff_vibrations_per_cm": [1588, 3545, 3692, 3738], "bonded_neighbours_Å": {"Hf99": "O106 2.00, O90 2.05, O88 2.12, O114 2.16, O101 2.19, O81 2.23, O124 2.29", "O124": "H125 0.97, H126 0.98, Hf99 2.29", "H125": "O124 0.97"}, "bader_charges_e": {"Hf99": 2.73, "O124": -1.24, "H125": 0.63, "sum over the atoms from the gas": 0.02}, "gap_eV": {"r²SCAN+rVV10": 4.74, "HSE06-D3(BJ)": 5.84}, "dipole_e_Å": -0.41, "other_bonds_since_the_reactants": "Hf99–O124 formed"}, {"state": "the path's start", "is": "a minimum", "energy_eV": -0.91, "lengths_Å": {"H125–Cl123": 1.91, "Hf120–O124": 2.21, "O124–H125": 1.01, "Hf120–Cl123": 3.87}, "other_bonds_since_the_reactants": "Hf97–Cl123 formed"}, {"state": "the path's end", "is": "no minimum, but the point to which the atoms were dragged", "energy_eV": 0.21, "lengths_Å": {"H125–Cl123": 1.28, "Hf120–O124": 1.92, "O124–H125": 5.19, "Hf120–Cl123": 6.52}}, {"state": "the surface after the step", "is": "a minimum", "lengths_Å": {"Hf120–O124": 1.91}, "stiff_vibrations_per_cm": [3741, 3953], "bonded_neighbours_Å": {"Hf120": "O124 1.91, O108 2.09, O112 2.12, O103 2.18, Cl122 2.45, Cl121 2.45", "O124": "H126 0.95, Hf120 1.91"}, "bader_charges_e": {"Hf120": 2.66, "O124": -1.26}, "gap_eV": {"r²SCAN+rVV10": 4.67, "HSE06-D3(BJ)": 5.74}, "band_edges_from_the_vacuum_eV": {"r²SCAN+rVV10": {"highest_filled": -7.22, "lowest_empty": -2.55}, "HSE06-D3(BJ)": {"highest_filled": -7.9, "lowest_empty": -2.16}}, "dipole_e_Å": -0.15}, {"state": "the leaving gas", "is": "a molecule of HCl", "lengths_Å": {"H125–Cl123": 1.28}, "stiff_vibrations_per_cm": [2970], "bonded_neighbours_Å": {"Cl123": "H125 1.28", "H125": "Cl123 1.28"}, "bader_charges_e": {"Cl123": -0.29, "H125": 0.29}, "homo_lumo_gap_eV": {"r²SCAN+rVV10": 7.77, "HSE06-D3(BJ)": 8.29}}]}, "structures": {"about": "Positions in Å of the reacting groups and the atoms that hold them, with the vacuum along +z. The slab is periodic in its plane, so two bonded atoms may be printed a cell apart. The minima and saddles are r²SCAN+rVV10's.", "the path's start": "Hf97 9.08 10.56 15.92; O103 5.52 9.46 16.37; O108 7.35 11.54 16.80; O112 7.99 9.08 17.22; Hf120 6.40 10.24 18.00; Cl121 5.77 8.37 19.43; Cl122 4.55 11.70 18.49; Cl123 9.96 11.72 18.27; O124 7.64 10.86 19.72; H125 8.54 11.20 19.43; H126 7.73 10.28 20.48", "the surface after the step": "Hf97 8.99 10.51 15.76; O103 5.62 9.56 16.28; O108 7.53 11.56 16.80; O112 8.04 9.07 17.14; Hf120 6.58 10.25 18.11; Cl121 5.57 8.21 19.03; Cl122 4.61 11.70 18.36; O124 7.60 10.71 19.66; H126 7.98 10.67 20.53"}, "notes_on_the_results": {"doubts": ["Another proposed path, which might be lower, came to nothing in DFT. It reacted in another way first.", "The path starts where Hf120–Cl123 parted already. No path up to there was converged, so a higher saddle may come first.", "In the adsorbed complex, from which the rise with no saddle counts, the gas is bonded to Hf99 and not to the reacting site. It binds there by 1.24 eV in r²SCAN+rVV10, so much of that value may be its release, and not the reaction's own barrier."]}, "run_times": ["search for the lowest product with the learned potential PET-MAD and D3(BJ), 2 runs (125 to 126 atoms): 396 to 514 s each on 16 vCPUs (AMD EPYC, Intel Xeon).", "first guesses at the step's saddles with the learned potential PET-MAD and D3(BJ), 2 runs (125 to 126 atoms): 456 to 803 s each on 16 vCPUs (AMD EPYC).", "relaxations with a learned potential, and not DFT, 3 runs (123 to 126 atoms): 24 to 66 s each on one shared H100.", "checks of the proposed structures with the learned potential PET-MAD and D3(BJ), 3 runs (125 to 126 atoms): 35 to 861 s each on 8 vCPUs (AMD EPYC).", "r²SCAN+rVV10 relaxation in our DFT code, with the learned potential PET-MAD choosing the steps, 12 runs (120 to 126 atoms): 39 to 138 s each on 16 vCPUs (AMD EPYC, Intel Xeon).", "r²SCAN+rVV10 single point in our DFT code, with a search for lower electronic states, 14 runs (120 to 126 atoms): 79 to 284 s each on 16 vCPUs (AMD EPYC, Intel Xeon, Intel Xeon 6975P-C).", "r²SCAN+rVV10 relaxation of a molecule in our DFT code, with the learned potential PET-MAD choosing the steps, 3 runs (2 to 5 atoms): 12 to 33 s each on 8 vCPUs (AMD EPYC, Intel Xeon).", "r²SCAN+rVV10 single point of a molecule in our DFT code, with a search for lower electronic states, 3 runs (2 to 5 atoms): 15 to 39 s each on 8 vCPUs (AMD EPYC, Intel Xeon).", "search for the step's paths with the learned potential PET-MAD and D3(BJ) (126 atoms): 6,003 s on 16 vCPUs (Intel Xeon).", "searches for saddles and their ends with a learned potential, and not DFT, 3 runs (126 atoms): 69 to 837 s each on one shared H100.", "turning groups about their bonds, with no energies: 3 s on 4 vCPUs (AMD EPYC).", "r²SCAN+rVV10 search for saddles and their ends in our DFT code, with the learned potential PET-MAD choosing the steps (126 atoms): 15,760 s on 16 vCPUs (Intel Xeon).", "rev-vdW-DF2 single point in our DFT code, with a search for lower electronic states, 2 runs (123 to 124 atoms): 81 to 142 s each on 16 vCPUs (AMD EPYC, Intel Xeon).", "RPBE single point in our DFT code, with a search for lower electronic states, 2 runs (123 to 124 atoms): 58 to 199 s each on 16 vCPUs (AMD EPYC).", "HSE06-D3(BJ) single point in our DFT code, with a search for lower electronic states (124 atoms): 19 s on one H100.", "ωB97M-V single point in our DFT code, with a search for lower electronic states (124 atoms): 60 s on one H100.", "rev-vdW-DF2 single point of a molecule in our DFT code, with a search for lower electronic states, 2 runs (2 to 3 atoms): 11 to 143 s each on 8 vCPUs (AMD EPYC, Intel Xeon).", "RPBE single point of a molecule in our DFT code, with a search for lower electronic states, 2 runs (2 to 3 atoms): 6 to 17 s each on 8 vCPUs (AMD EPYC, Intel Xeon).", "HSE06-D3(BJ) single point of a molecule in our DFT code, with a search for lower electronic states, 2 runs (2 to 3 atoms): 12 to 131 s each on 8 vCPUs (AMD EPYC, Intel Xeon).", "ωB97M-V single point of a molecule in our DFT code, with a search for lower electronic states, 2 runs (2 to 3 atoms): 34 to 231 s each on 8 vCPUs (AMD EPYC, Intel Xeon).", "HSE06-D3(BJ) single point in our DFT code, with a search for lower electronic states (123 atoms): 621 s on 16 vCPUs (AMD EPYC).", "ωB97M-V single point in our DFT code, with a search for lower electronic states (123 atoms): 2,702 s on 16 vCPUs (AMD EPYC).", "rev-vdW-DF2 single points on 2 structures in our DFT code, with a search for lower electronic states (126 atoms): 305 s on 16 vCPUs (Intel Xeon).", "RPBE single points on 2 structures in our DFT code, with a search for lower electronic states (126 atoms): 110 s on 16 vCPUs (AMD EPYC).", "HSE06-D3(BJ) single points on 2 structures in our DFT code, with a search for lower electronic states (126 atoms): 38 s on one H100.", "ωB97M-V single points on 2 structures in our DFT code, with a search for lower electronic states (126 atoms): 89 s on one H100.", "r²SCAN+rVV10 force constants by finite differences in our DFT code, 3 runs (123 to 126 atoms): 666 to 1,067 s each on 16 vCPUs (AMD EPYC, Intel Xeon, Intel Xeon 6975P-C).", "r²SCAN+rVV10 force constants by finite differences in our DFT code, 2 runs (2 to 3 atoms): 35 to 203 s each on 8 vCPUs (AMD EPYC, Intel Xeon)."]}